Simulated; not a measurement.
{"formula": "La2O3", "space_group": "Ia-3", "property": "relaxed structure and ground state", "method": {"name": "r²SCAN+rVV10", "program": "dft", "in_general": "The crystal is relaxed with density functional theory in a plane-wave PAW code, using r²SCAN+rVV10, with spin. That is r²SCAN, a meta-GGA functional, with the nonlocal rVV10 term for dispersion forces. DFT starts from a learned potential's guess (PET-MAD or PET-OMat) where that lies near the starting structure, and from the starting structure too where the guess goes far. A few collinear magnetic orders are tried wherever a moment survives, and the relaxation keeps the starting symmetry unless such an order lowers it. All this is at 0 K, for perfectly ordered crystals, without zero-point energy, spin–orbit coupling or a Hubbard U."}, "structure": {"cell": {"a": 11.345}, "sites": [["La", "8a", 0, 0, 0], ["La", "24d", 0.2785, 0, 0.25], ["O", "48e", 0.1019, 0.1396, 0.6284]], "relaxed_in": "r²SCAN+rVV10", "starting_structure": "a calculated one from the Materials Project", "before_relaxation": {"space_group": "Ia-3", "cell": {"a": 11.36}, "sites": [["La", "8a", 0, 0, 0], ["La", "24d", 0.2785, 0, 0.25], ["O", "48e", 0.1021, 0.1395, 0.6283]]}}, "values": {"volume_Å3_per_atom": 18.25, "density_g_per_cm3": 5.93, "formation_energy_eV_per_atom": -3.716, "cohesive_energy_eV_per_atom": 7.12, "band_gap_eV": 3.78, "least_direct_gap_eV": 3.96, "magnetic_order": "none"}, "measured": ["Measured at an unlisted temperature: a = 11.420 Å (Bommer, Zeitschrift für anorganische und allgemeine Chemie 241, 273, 1939; COD 1537842). Cells that old were often given in kX units, and so may be 0.2% too short. The relaxed volume is 2.0% smaller. Only the cell is compared, since that entry's coordinates are uncertain."], "notes_on_the_results": {"notes": ["Relaxed La₂O₃: space group Ia-3, 40 atoms in the primitive cell, 18.25 Å³ per atom, 5.93 g/cm³", "Neighbours: La1 has 6 O at 2.44 Å [LaO₆ octahedron, angles 78 to 102°]. La2 has 6 O (4 at 2.41 and 2 at 2.50 Å). O has 4 La (2 at 2.41, 1 at 2.44 and 1 at 2.50 Å). The shortest La–La distance is 3.79 Å.", "Formation energy: −3.716 eV per atom, from double hcp La (space group P6_3/mmc) and O₂ molecules.", "Cohesive energy: 7.12 eV per atom, from free atoms. The elements' own are La 4.23, O 2.85. The calculated values leave out spin–orbit coupling, which lowers the cohesive energy of this crystal by 0.03 eV per atom, to 7.09. That estimate has only the changes in the elements' own cohesive energies.", "Magnetism: no moments survive from a start with parallel spins.", "Band gap (r²SCAN+rVV10): 3.78 eV, indirect, from H to Γ. The least direct gap is 3.96 eV, at Γ."]}, "run_times": {"this_calculation": ["The learned potential PET-MAD, first guess at the structure, which DFT may not use (40 atoms): 15 s on 4 vCPUs (AMD EPYC).", "r²SCAN+rVV10 single point, 2 runs (40 atoms): 9 s (4×4×4 k-mesh) and 15 s (3×3×3 k-mesh, spin-polarised) on 16 vCPUs (AMD EPYC).", "r²SCAN+rVV10 relaxation (40 atoms, 3×3×3 k-mesh, 4 steps): 13 s on 16 vCPUs (Intel Xeon).", "r²SCAN+rVV10 single point with band energies (40 atoms, 3×3×3 k-mesh, bands at 25 k-points): 3 s on one H100 GPU.", "r²SCAN+rVV10 single point with band energies (40 atoms, 3×3×3 k-mesh, bands at 14 k-points): 15 s on 16 vCPUs (AMD EPYC).", "r²SCAN+rVV10 single point with band energies (40 atoms, 3×3×3 k-mesh, bands at 19 k-points): 77 s on 4 vCPUs (Intel Xeon).", "Together these used 20 vCPU-minutes and 3 s of an H100."]}}